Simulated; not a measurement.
{"property": "formation energy and charge levels of a defect in a 2D semiconductor or insulator", "host": "monolayer h-BN (honeycomb)", "formula": "BN", "defect": "In on a site of B", "symbol": "In_B", "series": ["Atoms on a site of B, in monolayer h-BN, with what is put in changing", "Monolayers with In on the site of a cation, with the host changing"], "method": "Plane-wave PAW DFT in our DFT code, on a free-standing monolayer that repeats only in its plane, with no symmetry and no vibrations. r²SCAN+rVV10 made 74 rough relaxations in a cell of 50 sites at one k-point, from different sites, remade bonds, random moves and net spins, and from the lowest neutral shapes among 120 relaxations in the learned potential PET-MAD and in another. r²SCAN+rVV10 relaxed the lowest few at each charge in the main cell of 162 sites at Γ, and HSE06, which has no dispersion here, relaxed the lowest few of those, and each charge's shape at the next. r²SCAN+rVV10 also tried HSE06's lowest. rev-vdW-DF2 relaxed only r²SCAN+rVV10's lowest, or failing that HSE06's. Each of these three functionals has its own lattice, which is held. Forces were brought under 0.025 eV/Å. The charges from −2 to +2 were tried. The screened hybrid is a single point on HSE06's structure. It is r²SCAN with a share of exact exchange that follows the sheet's calculated screening, from 18% at short range to 100% at long range. Spin–orbit coupling is only in the values that name it, which are single points with any moment along the normal. Each listed charge's lowest state in the main cell was tested by our DFT code's search for lower electronic states. A charged cell is corrected to a lone defect by our own form of the dielectric-slab correction (after Komsa and others, Phys. Rev. X 4, 031044), with r²SCAN+rVV10's static polarisabilities and the far atoms' potentials. VASP 6.6.1 repeated r²SCAN+rVV10's structures as single points.", "lab_check_and_known_error": "This kind missed its lab check for levels, sites and ionisation energies, and passed it for the type of doping. The levels were measured by tunnelling in Mo and W dichalcogenides on substrates, while these sheets are free, and are themselves uncertain by 0.1 to 0.35 eV. With spin–orbit shifts added, HSE06's one-electron levels missed 21 measured depths by 0.30 eV on average (14% of the gap, against a mark of 10%), mostly by being shallower, and ordered 87% of clearly different pairs rightly. Its charge transition levels missed 12 by 0.29 eV (15%), the screened hybrid's by 0.27 (14%), and both ordered only 55% rightly. HSE06 had the measured type of doping in 24 of 26 cases, and the site, shape or spin in 10 of 14, some of them measured on thicker crystals, and two hosts' ionisation energies missed by 3% on average. Before doubtful measurements were set aside those were 25 of 29, 10 of 15 and, for three hosts, 6%. No formation energy was checked against a measurement. In r²SCAN+rVV10, and mostly in Mo and W dichalcogenides, a cell about twice as large moved formation energies and levels by 0.02 eV on average (under 1% of the mean energy or gap), though a shallow carrier's can move by 0.2. In that functional VASP repeated 49 formation energies to 0.02 eV on average (0.7% of their mean size), and 99 levels to under 0.01 eV (0.3% of the gap). In 59 cases from across this kind, a search with three times the starts found an HSE06 state that was over 0.1 eV lower (4% of a typical gap) at 10 of 195 charges, by up to 0.85 eV, though at none in a Mo or W dichalcogenide.", "definitions": "A defect counts as named while its guests stay near their sites and no other atom leaves its own by most of a bond. Other defects of the same atoms, such as swaps, weren't searched in full. Charge transition levels are thermodynamic, between the lowest shapes and spins found at each charge, and include the weakly screened energy of charging a sheet in vacuum. Of the band gaps, only the screened hybrid's and G₀W₀'s have that energy too, so a level just beyond another method's edge (a negative depth) can be inside a free sheet's gap. The screened hybrid's depths can be a few tenths of an eV too large, as its gap is mostly wider than G₀W₀'s and lacks spin–orbit coupling. A substrate or a dielectric would narrow the gap, and make donors and acceptors shallower. A carrier spreads over the cell if its mean weight on the outer half of the atoms is over 60% of that on all. A charge that is only such a carrier isn't counted, and a method that doesn't hold a charge has no value for its levels. A defect that is positive at mid-gap acts as a donor, and one that is negative as an acceptor, while a neutral one may still be a deep trap. There two charges are given where a level lies within 0.1 eV, and a neutral defect's spread carrier counts as given up. The screening length is 2π times the in-plane polarisability. One-electron levels are Kohn–Sham eigenvalues above that method's valence band, aligned by the far atoms with no charge correction. They're among the ten bands on either side of the last filled one, less those that spread over the cell. Without spin or spin–orbit coupling each holds two electrons. HSE06's solid reservoirs have r²SCAN+rVV10's cells, which are scaled to its own minimum unless they hold layers, chains or molecules. In a limit that is rich in one of the host's elements, the monolayer sets the other's, and no further compound is considered. A method in which the monolayer is unstable against its elements has no such limits. Heights count from the bent sheet, and nearest atoms are in Å from the defect's middle, with z along the normal. Moments are Hirshfeld's. A small v is a vacancy.", "notes": ["The bottom of this sheet's conduction band is a weakly bound state near the vacuum level, so depths from it are less sure.", "In_B(-1) bends or strains the whole cell, so its energy depends on the cell's size.", "In_B(-2) bends or strains the whole cell, so its energy depends on the cell's size.", "At the charge +2, HSE06 didn't hold a further hole at the defect.", "At the charge +1, HSE06 didn't hold a further hole at the defect."], "host_values": {"lattice_constants_Å": {"HSE06": [2.495], "r²SCAN+rVV10": [2.499], "rev-vdW-DF2": [2.509]}, "bonds_in_HSE06_Å": {"B–N": [1.44]}, "band_gap_eV": {"HSE06": 5.67, "screened hybrid": 7.72, "r²SCAN+rVV10": 5.21, "rev-vdW-DF2": 4.36, "r²SCAN+rVV10 with spin–orbit coupling": 5.21, "G₀W₀ from r²SCAN, on HSE06's structure": 7.34}, "valence_band_from_the_vacuum_eV": {"HSE06": -6.57, "screened hybrid": -7.85, "r²SCAN+rVV10": -6.04, "rev-vdW-DF2": -5.97, "r²SCAN+rVV10 with spin–orbit coupling": -6.04}, "static_screening_length_in_r²SCAN+rVV10_Å": 8.6, "formation_energy_eV_per_formula_unit": {"HSE06": -2.67, "r²SCAN+rVV10": -2.69, "rev-vdW-DF2": -2.55}}, "formation_energy_when_neutral_eV": {"caution": "Some of these results are doubtful; see the notes after them.", "from solid In (I4/mmm) and α-B": {"HSE06": 6.87, "r²SCAN+rVV10": 6.74, "rev-vdW-DF2": 6.63, "r²SCAN+rVV10 in VASP": 6.76}, "on the two limits": "They are lower bounds, since a guest's own compounds with the host's elements may form first, which can raise them by several eV.", "B-rich, with In from solid In (I4/mmm)": {"HSE06": 6.87, "r²SCAN+rVV10": 6.74, "rev-vdW-DF2": 6.63}, "N-rich, with In from solid In (I4/mmm)": {"HSE06": 4.2, "r²SCAN+rVV10": 4.05, "rev-vdW-DF2": 4.08}, "notes_on_the_results": {"caution": ["The defect bends or strains the whole cell, so its energies depend on the cell's size, and a substrate would change them."]}}, "charge_with_the_Fermi_level_at_mid_gap": {"HSE06": "0", "screened hybrid": "0", "r²SCAN+rVV10": "-1", "rev-vdW-DF2": "0"}, "charges_stable_within_the_gap": {"HSE06": [0, -1], "screened hybrid": [0, -1, -2]}, "charge_transition_levels": [{"transition": "(0/-1)", "from_the_vacuum_eV": {"HSE06": -3.45, "screened hybrid": -3.62, "r²SCAN+rVV10": -3.59, "rev-vdW-DF2": -3.66, "r²SCAN+rVV10 with spin–orbit coupling": -3.59, "r²SCAN+rVV10 in VASP": -3.59}, "above_the_valence_band_eV": {"HSE06": 3.11, "screened hybrid": 4.23, "r²SCAN+rVV10": 2.45, "rev-vdW-DF2": 2.31, "r²SCAN+rVV10 with spin–orbit coupling": 2.45}, "below_the_conduction_band_eV": {"HSE06": 2.55, "screened hybrid": 3.49, "r²SCAN+rVV10": 2.76, "rev-vdW-DF2": 2.05, "r²SCAN+rVV10 with spin–orbit coupling": 2.75}}, {"transition": "(-1/-2)", "caution": "Some of these results are doubtful; see the notes after them.", "from_the_vacuum_eV": {"HSE06": -0.33, "screened hybrid": -0.31, "r²SCAN+rVV10": -0.4, "rev-vdW-DF2": -0.82, "r²SCAN+rVV10 with spin–orbit coupling": -0.39, "r²SCAN+rVV10 in VASP": -0.38}, "above_the_valence_band_eV": {"HSE06": 6.24, "screened hybrid": 7.54, "r²SCAN+rVV10": 5.64, "rev-vdW-DF2": 5.15, "r²SCAN+rVV10 with spin–orbit coupling": 5.65}, "below_the_conduction_band_eV": {"HSE06": -0.57, "screened hybrid": 0.18, "r²SCAN+rVV10": -0.44, "rev-vdW-DF2": -0.79, "r²SCAN+rVV10 with spin–orbit coupling": -0.44}, "notes_on_the_results": {"caution": ["In HSE06, the screened hybrid, r²SCAN+rVV10, rev-vdW-DF2 and r²SCAN+rVV10 with spin–orbit coupling electrons reach far into the cell's vacuum, so that state may not be bound."]}}], "agreement_of_the_methods": "HSE06, r²SCAN+rVV10 and rev-vdW-DF2 agree on the sign of the formation energy from the elements, and span 0.24 eV, or 3% of the largest. HSE06, screened hybrid, r²SCAN+rVV10 and rev-vdW-DF2 disagree on its charge at mid-gap. From the vacuum, the 4 functionals' (0/-1) levels span 0.21 eV, or 4% of HSE06's gap. From the vacuum, the 4 functionals' (-1/-2) levels span 0.51 eV, or 9% of HSE06's gap.", "states": [{"charge": 0, "method": "HSE06", "net_spin_μB": 0, "structure": "One In lies 1.13 Å along the normal from a site of B, with 3 N at 1.97 Å. The sheet bends by 1.2 Å across the cell.", "Bader_charges_e": ["In +1.62"], "one_electron_levels_in_the_gap_eV": {"HSE06": ["2.98: empty, 66% on In, 27% on N, 7% on B"], "r²SCAN+rVV10 with spin–orbit coupling": ["2.14 (×2): empty"]}, "nearest_atoms": ["In 0.00 0.00 2.20", "N 0.00 1.81 1.42", "N 1.57 -0.90 1.42", "N -1.57 -0.91 1.42", "B 1.33 -2.23 0.95", "B 2.60 -0.04 0.95", "B -1.27 2.27 0.95", "B 1.27 2.27 0.95", "B -2.60 -0.04 0.95", "B -1.33 -2.23 0.95"]}, {"charge": -1, "method": "HSE06", "net_spin_μB": 1, "structure": "One In lies 1.51 Å along the normal from a site of B, with 3 N at 2.09 Å. The sheet bends by 1.1 Å across the cell.", "largest_moments_μB": ["In 0.76", "N 0.05", "N 0.05", "N 0.05"], "Bader_charges_e": ["In +1.11"], "one_electron_levels_in_the_gap_eV": {"HSE06": ["0.16 (×2): up, filled, 86% on N, 13% on B", "0.45: up, filled, 82% on N, 11% on B, 8% on In", "1.03 (×2): up, filled, 81% on N, 16% on B", "2.21: up, filled, 66% on In, 26% on N, 7% on B", "0.20 (×2): down, filled, 85% on N, 13% on B", "0.57: down, filled, 85% on N, 11% on B", "1.08 (×2): down, filled, 81% on N, 16% on B", "4.24: down, empty, 71% on In, 21% on N, 8% on B"], "r²SCAN+rVV10 with spin–orbit coupling": ["0.19 (×2): filled", "0.22 (×2): filled", "0.47: filled", "0.59: filled", "1.13 (×2): filled", "1.18 (×2): filled", "1.88: filled", "3.46: empty"]}, "charge_correction_eV": 0.92, "nearest_atoms": ["In 0.00 0.00 2.48", "N 0.00 1.70 1.27", "N 1.47 -0.85 1.27", "N -1.47 -0.85 1.27", "B 1.30 -2.18 0.86", "B 2.54 -0.04 0.86", "B 1.24 2.22 0.86", "B -1.30 -2.18 0.86", "B -1.24 2.22 0.86", "B -2.54 -0.04 0.86"]}, {"charge": -2, "method": "HSE06", "net_spin_μB": 0, "structure": "One In lies 1.79 Å along the normal from a site of B, with 3 N at 2.23 Å. The sheet bends by 1.1 Å across the cell.", "Bader_charges_e": ["In +0.51"], "one_electron_levels_in_the_gap_eV": {"HSE06": ["0.04: filled, 83% on N, 17% on B", "0.29: filled, 83% on N, 17% on B", "0.32 (×2): filled, 80% on N, 19% on B", "0.98 (×2): filled, 78% on N, 17% on B, 5% on In", "1.52: filled, 83% on N, 13% on B", "2.36 (×2): filled, 80% on N, 17% on B", "3.97: filled, 73% on In, 20% on N, 7% on B"], "r²SCAN+rVV10 with spin–orbit coupling": ["0.06 (×2): filled", "0.30 (×2): filled", "0.34 (×4): filled", "1.00 (×4): filled", "1.51 (×2): filled", "2.43 (×4): filled", "3.62 (×2): filled"]}, "charge_correction_eV": 3.9, "nearest_atoms": ["In 0.00 0.00 2.74", "N 1.43 -0.82 1.23", "N 0.00 1.65 1.24", "N -1.43 -0.82 1.24", "B 1.29 -2.15 0.84", "B 2.51 -0.04 0.84", "B -1.29 -2.15 0.84", "B 1.22 2.20 0.84", "B -2.51 -0.04 0.85", "B -1.22 2.20 0.85", "N 2.50 1.45 0.79", "N 0.00 -2.89 0.79", "N -2.50 1.45 0.80"]}], "run_times": ["r²SCAN+rVV10 single point in our DFT code (50 atoms): 9 s on 4 vCPUs (AMD EPYC).", "r²SCAN+rVV10 rough relaxations of the search, up to eight in turn, in our DFT code, 16 runs (50 atoms): 44 to 734 s each on 4 vCPUs (AMD EPYC, Intel Xeon).", "relaxations with a learned potential, and not DFT (50 atoms): 16 s on one shared H100.", "relaxations with the learned potential PET-MAD, and not DFT (50 atoms): 84 s on 16 vCPUs (Intel Xeon).", "r²SCAN+rVV10 single point in our DFT code, 5 runs (162 atoms): 28 to 91 s each on 16 vCPUs (AMD EPYC).", "r²SCAN+rVV10 relaxation in our DFT code, 9 runs (162 atoms): 68 to 1,317 s each on 16 vCPUs (AMD EPYC, Intel Xeon).", "HSE06 single point in our DFT code (162 atoms): 16 s on one H200.", "HSE06 relaxation in our DFT code, 5 runs (162 atoms): 19 to 31 s each on one H200.", "HSE06 relaxation in our DFT code, 4 runs (162 atoms): 15 to 51 s each on one H100.", "HSE06 relaxation in our DFT code (162 atoms): 962 s on 16 vCPUs (AMD EPYC).", "HSE06 search for a lower electronic state in our DFT code, 2 runs (162 atoms): 29 to 39 s each on one H200.", "r²SCAN+rVV10 search for a lower electronic state in our DFT code, 3 runs (162 atoms): 73 to 122 s each on 16 vCPUs (AMD EPYC).", "screened hybrid single point in our DFT code (162 atoms): 33 s on one H200.", "screened hybrid single point with a search for a lower electronic state in our DFT code, 2 runs (162 atoms): 35 to 48 s each on one H200.", "rev-vdW-DF2 single point in our DFT code (162 atoms): 27 s on 16 vCPUs (AMD EPYC).", "rev-vdW-DF2 relaxation with a search for a lower electronic state in our DFT code, 3 runs (162 atoms): 64 to 181 s each on 16 vCPUs (AMD EPYC).", "r²SCAN+rVV10 spin–orbit single point in our DFT code (162 atoms): 14 s on one H200.", "r²SCAN+rVV10 spin–orbit single point with a search for a lower electronic state in our DFT code, 3 runs (162 atoms): 10 to 21 s each on one H200.", "HSE06 search for a lower electronic state in our DFT code (162 atoms): 30 s on one H100.", "screened hybrid single point with a search for a lower electronic state in our DFT code (162 atoms): 81 s on one H100."]}